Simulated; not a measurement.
{"formula": "CsAgF3", "space_group": "I4/mcm", "property": "band gap", "method": {"name": "HSE06, without phonons or spin–orbit coupling", "program": "dft", "known_error": "We have no test on such magnets, and in our tests on 44 magnetic insulators of 3d metals HSE06 missed the measured gap by 0.7 eV on average."}, "notes": ["Whether the gap is direct is judged in the zone of the magnetic cell, which is twice as large as the crystal's primitive cell and folds its bands.", "The remaining notes are on the crystal's structure and ground state.", "r²SCAN can choose the wrong magnetic order, or give one to a crystal that really has none."], "structure": {"cell": {"a": 6.451, "c": 8.585}, "sites": [["Cs", "4a", 0, 0, 0.25], ["Ag", "4d", 0, 0.5, 0], ["F", "4b", 0, 0.5, 0.25], ["F", "8h", 0.2279, 0.7279, 0]], "relaxed_in": "r²SCAN", "starting_structure": "a measured one from the Crystallography Open Database"}, "values": {"band_gap_eV": 1.97, "gap_type": "indirect, but nearly direct", "least_direct_gap_eV": 1.99, "sizes_of_the_largest_moments_within_atomic_spheres_μB": {"Ag": 0.57, "F": 0.1}}, "ground_state": {"method": "r²SCAN", "program": "dft", "energy_above_hull_meV_per_atom": 0, "band_gap_eV": 0.22, "magnetic_order": "antiferromagnetic"}, "run_times": {"this_property": ["HSE06 single point with band energies, 2 runs (20 atoms, 32 k-points, spin-polarised): 50 s (bands at 2 k-points) and 60 s (bands at 3 k-points) on 16 vCPUs (AMD EPYC)."]}}